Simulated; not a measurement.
{"formula": "BaSnTeO6", "space_group": "P-31c", "property": "electric field gradients and quadrupole couplings", "method": {"name": "r²SCAN", "program": "dft", "known_error": "In our tests on 74 crystals, 83 quadrupole couplings of various elements lay typically 10% from the measured ones, and within 25% four times in five, though small ones can be far off."}, "notes": ["The gradients are for atoms at rest. Vzz is the tensor's principal value of largest size. A coupling is the size of eQVzz/h, for the isotope's tabulated quadrupole moment Q (Stone, IAEA, INDC(NDS)-0833, 2021).", "Spin–orbit coupling is left out, which can move the gradients at and beside Sn and Te. In our tests it moved some heavy elements' by next to nothing, and Bi's in Bi₂Se₃ by over half.", "The remaining notes are on the crystal's structure and ground state.", "The gap in r²SCAN is typically 20 to 30% too narrow, by our tests."], "values": {"sites": {"Ba": {"Vzz_1e21_V_per_m2": -10.6, "asymmetry": 0.0, "isotope": "137Ba", "quadrupole_coupling_size_MHz": 60.6, "highest_NQR_line_MHz": 30.3}, "Sn": {"Vzz_1e21_V_per_m2": 5.17, "asymmetry": 0.0}, "Te": {"Vzz_1e21_V_per_m2": 2.09, "asymmetry": 0.0}, "O": {"Vzz_1e21_V_per_m2": 10.3, "asymmetry": 0.67, "Vzz_axis": "at 17° to its shortest bond (to Te)", "isotope": "17O", "quadrupole_coupling_size_MHz": 6.36, "highest_NQR_line_MHz": 1.78}}}, "structure": {"cell": {"a": 5.353, "c": 11.553}, "sites": [["Ba", "2b", 0, 0, 0], ["Sn", "2c", "1/3", "2/3", 0.25], ["Te", "2d", "2/3", "1/3", 0.25], ["O", "12i", 0.0185, 0.3924, 0.6536]], "relaxed_in": "r²SCAN", "starting_structure": "a calculated one from the Alexandria database"}, "ground_state": {"method": "r²SCAN", "program": "dft", "energy_above_hull_meV_per_atom": 0, "magnetic_order": "none"}, "notes_on_the_results": {"notes": ["By Löwdin's projections, O's p orbital along the axis of Vzz holds 1.50 electrons, and the two across it 1.78 each on average. These counts move charge from anions to cations, so they compare only between sites with like neighbours, and to about 0.03 electron. In our tests such counts followed large changes of a gradient, but not always those of about 10%."]}, "run_times": {"this_property": ["r²SCAN single point with electric field gradients (18 atoms, 196 k-points): 14 s on 4 vCPUs (AMD EPYC).", "r²SCAN single point (18 atoms, 196 k-points): 23 s on 4 vCPUs (AMD EPYC).", "Together these used 2.5 vCPU-minutes."]}}